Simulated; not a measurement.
{"property": "capture of carriers at a defect's level", "host": "β-Ga₂O₃", "formula": "Ga2O3", "space_group": "C2/m", "defect": "Al on a site of Ga next to an interstitial Ga", "symbol": "Al_Ga–Ga_i", "level": "(+2/+1)", "lies_on": "site 1 of Ga's 2 kinds (4 O at a mean 1.84 Å in the crystal)", "series": ["Capture at the levels of Al_Ga–Ga_i in β-Ga₂O₃", "Capture at the (+2/+1) level of Al_Ga in β-Ga₂O₃, alone and with a neighbouring defect", "Capture at the (+2/+1) level of Ga_i in β-Ga₂O₃, alone and with a neighbouring defect"], "method": "Every value is calculated by DFT, and not measured, in our plane-wave PAW DFT code. Each is under its method's name: the screened hybrid HSE06; DD-r²SCAN, which is r²SCAN with a share of 1/ε∞ = 0.265 of unscreened exact exchange; the middle-range hybrid HISS; or plain r²SCAN, whose gap is too narrow. The cell has 170 sites, on r²SCAN's lattice, with one mean-value k-point and smooth cutoffs centred on 510 eV (HSE06 and HISS) and 540 eV (DD-r²SCAN and r²SCAN). Each charge's start came from a search of many sites, shapes and spins in r²SCAN and HSE06, on an earlier build. HSE06 relaxed those starts. To find two states that a downhill path joins, one charge's structure is then given the other charge and relaxed. Each method relaxed both states at those spins, and followed each along the line through the minima, with closed shells kept unpolarised. Lower electronic states were searched for at both minima's structures, and not at the other points. The points take a looser SCF tolerance than the default, which moved a test's energy by under 0.2 meV. Where the carrier leaves its orbital on the defect, the difference of the two curves is extended as a straight line. Levels have Kumagai and Oba's correction (Phys. Rev. B 89, 195205), and count from that method's own band edges. The ions beyond the cell are added, as a second vibration that a point charge displaces, to the relaxation energies, Huang–Rhys factors, light, barriers and cross-sections. Cross-sections follow Alkauskas, Yan and Van de Walle (Phys. Rev. B 90, 075202), on each method's anharmonic curves. All take HSE06's electron–phonon coupling with the bands within 26 meV of the edge, uncorrected for the cell's charge, and a point charge's Sommerfeld factor at HSE06's harmonic mean mass. That analysis is by our own code. There is no spin–orbit coupling, dispersion term, vibrational entropy or narrowing of the gap by vibrations.", "lab_check": {"result": "This kind missed most of the marks that were set before it was compared with measurements. Only its levels passed. The figures are HSE06's, mostly for Si, Ge and GaN, and no gate oxide or silicon nitride was checked.", "levels": "Passed in HSE06 and DD-r²SCAN, and missed in the other two. 55 of 57 were found, and missed by 0.13 eV on average (10% of the gap), and by up to 0.67. DD-r²SCAN's missed by 0.13, HISS's by 0.18 and r²SCAN's by 0.28. Differences within a host missed by 0.14 eV, which is 90% of their mean size, though those over 0.2 eV had the right sign in 93% of pairs. The only three in oxides (Ga₂O₃ and ZnO) were all about 0.4 eV too shallow (34 to 71% of their depth). HSE06's gaps of GaN and AlN are 8% too narrow, and the other hybrids' 5 to 16% too wide. Oxides' gaps may be further off.", "relaxation_energies": "Missed. 20 were too large by 0.17 eV on average (53% of the measured mean), as an offset and not a factor, and the other hybrids' were larger still. In GaN about 0.07 eV of that comes from how the measured ones are defined. Changes within a host were good to 28%, and those over 0.1 eV had the right sign in 96% of pairs. Ten phonon energies were 37% too low, largely as they leave out the ions beyond the cell.", "light": "Missed. All 16 energies were too low, by 0.45 eV on average (17%; DD-r²SCAN's missed by 12% and HISS's by 11%) and by up to 1.3 in ZnO, though changes over 0.2 eV within a host all had the right sign. Ten widths in GaN were within 11% on average, but their order was unreliable.", "cross_sections": "Missed badly. 30 of 44 got a value. The 16 that release under three times their relaxation energy were off by a median factor of 10, and by up to 10⁵. The other 14 were off by a median factor of about 6,000, and by up to 10¹⁰ or more, nearly all too low, as were all 7 at attractive centres.", "barriers": "Missed. The cross-sections' own had a value for only 11, which missed by 0.02 eV on average, or as much as their size. Of the 16 classical barriers on the curves, 8 were under 0.1 eV, and the rest were 0.12 to 2.3 eV. So a high barrier or a small cross-section here doesn't show that the real capture is slow."}, "known_error": "A random sample, of 69 levels of 25 defects, was repeated in HSE06 in a cell about twice as large, at one k-point. In gaps over 2 eV the levels moved by 0.3% of the gap on average, the relaxation energies by 1.5% of their mean and the barriers by 5% of theirs. In narrower gaps those were 1.3%, 7% and 27%, the last mostly in a few cases. Cross-sections typically moved under twofold, but at worst by over 10⁵ (in Ge). By the later, fuller set of those repeats, about one in nine distances between the minima, and one in seven Huang–Rhys factors, moved by 10% or more. Searching 26 crossings in all coordinates changed their barriers by about 20% of their mean, and lowered 5 by over 0.1 eV. In a small cell, VASP's HSE06 repeated 172 sums of the two relaxation energies to 0.3% of their mean in the wider gaps, and to 0.5% in the narrower. In one more it ended in another electronic state, and was 55% higher. A barrier that rests on an extended curve is rough. Searching 61 defects again, with three times the random moves, found a lower state at 7 of their 183 stable charges (4%).", "definitions": "Q is the mass-weighted distance along the straight line from the higher charge's minimum (x = 0) to the lower's (x = 1). A charge's relaxation energy is its energy at the other's structure above its own minimum. Its phonon energy is from the cell's curvature along Q about that minimum, and its Huang–Rhys factor counts the phonons in its relaxation. A barrier on the curves is the least classical energy at which the two states meet, with the carrier at its band's edge. Tunnelling or a crossing off the line can make a real activation energy far lower, and a repulsive centre's field adds to it. Marcus's is (released − λ)²/4λ, for the mean relaxation energy λ, where the two are within twofold. A capture is inverted if it releases more than the final charge's relaxation energy. Light's energies are vertical ones, between the level and that band's edge. They're given where they lie in the gap and both charges keep the carrier on the defect, and don't show that it glows. A width is at half height, for a Gaussian. It takes one vibration along the line for all those in the cell, and so is narrower than they would give wherever soft and stiff ones both take part. A cross-section is for direct capture by many phonons alone, into one final structure, and is the coefficient over √(3kT/m), with the density-of-states mass. It leaves out capture through excited or hydrogen-like states, other vibrations, Auger capture and light, so a real one can be far larger. The carrier is taken to be in its band, though many oxides trap holes by themselves. A host's atom between the sites, with an empty site beside it, has sometimes just swung aside by about 1 Å, with its bonds whole. A small v is a vacancy.", "notes_with_values_in_HSE06_unless_they_name_another_method": ["In this host HSE06 traps a hole with no defect, about 0.24 eV from its band's edge. So a defect binds one only by as much as its level is deeper than that.", "Some of these results are doubtful; see the notes after them."], "band_gap_eV": {"HSE06": 4.21, "DD-r²SCAN": 5.54, "HISS": 5.39, "r²SCAN": 3.02}, "level_above_valence_band_eV": {"HSE06": 3.51, "DD-r²SCAN": 4.34, "HISS": 4.24, "r²SCAN": 2.63}, "distance_between_the_minima_u½Å": {"HSE06": 2.69, "DD-r²SCAN": 2.8, "HISS": 3.04, "r²SCAN": 2.47}, "longest_move_of_an_atom_Å": {"HSE06": 0.23, "DD-r²SCAN": 0.23, "HISS": 0.24, "r²SCAN": 0.21}, "part_of_each_relaxation_energy_from_ions_beyond_the_cell_eV": 0.3, "states": [{"charge": 2, "net_spin_μB": 1, "structure_in_HSE06": "One Ga lies between the sites, with 4 O at 1.86 to 2.00 Å and 1 Ga at 2.49 Å. One Al lies on a 4-fold site of Ga, with 4 O at 1.74 to 1.78 Å. A 6-fold site of Ga is empty, 1.42 Å from the Ga, 3.47 Å from the Al and 1.07 Å from the Ga.", "relaxation_energy_eV": {"HSE06": 1.3, "DD-r²SCAN": 1.43, "HISS": 1.51, "r²SCAN": 1.12}, "phonon_energy_meV": {"HSE06": 33, "DD-r²SCAN": 35, "HISS": 34, "r²SCAN": 30}, "Huang_Rhys_factor": {"HSE06": 34.0, "DD-r²SCAN": 36.0, "HISS": 40.0, "r²SCAN": 31.0}}, {"charge": 1, "net_spin_μB": 0, "structure_in_HSE06": "One Ga lies between the sites, with 4 O at 1.95 to 2.04 Å and 1 Ga at 2.25 Å. Those two atoms are 2.91 Å apart. Of the host's other atoms, these have drawn apart: O–Ga from 1.94 to 2.97 Å, O–Ga from 2.01 to 2.88 Å and O–Ga from 1.94 to 2.99 Å.", "relaxation_is_a_rough_one_from_an_extended_curve_in": "HSE06 and r²SCAN", "relaxation_energy_eV": {"HSE06": 0.96, "DD-r²SCAN": 1.11, "HISS": 1.27, "r²SCAN": 0.72}, "phonon_energy_meV": {"HSE06": 35, "DD-r²SCAN": 37, "HISS": 36, "r²SCAN": 33}, "Huang_Rhys_factor": {"HSE06": 23.0, "DD-r²SCAN": 26.0, "HISS": 31.0, "r²SCAN": 17.0}}], "electron_capture": {"reaction": "Al_Ga–Ga_i(+2) + e⁻ → Al_Ga–Ga_i(+1)", "centre": "attractive", "energy_released_eV": {"HSE06": 0.69, "DD-r²SCAN": 1.2, "HISS": 1.15, "r²SCAN": 0.39}, "barrier_rests_on_an_extended_curve_in": "HSE06, DD-r²SCAN and r²SCAN", "barrier_on_the_curves_eV": {"HSE06": 0.02, "DD-r²SCAN": 0.0, "HISS": 0.01, "r²SCAN": 0.05}, "Marcus's_barrier_eV": {"HSE06": 0.04, "DD-r²SCAN": 0.0, "HISS": 0.01, "r²SCAN": 0.08}, "emitted_light_eV": {"DD-r²SCAN": 0.09}, "absorbed_light_that_frees_the_carrier_eV": {"HSE06": 2.0, "DD-r²SCAN": 2.62, "HISS": 2.67, "r²SCAN": 1.51}, "doubts_on_the_cross_section": "A value over 1.6e-13 cm² passes what s-wave scattering allows at 300 K, so it only shows that the capture is very fast.", "direct_multiphonon_cross_section_at_300_K_cm²": {"HSE06": 3.6e-12, "DD-r²SCAN": 9.4e-12, "HISS": 9.3e-12, "r²SCAN": 1.5e-12}, "its_range_among_the_hybrids_in_decades": 0.4, "in_HSE06": {"coupling_eV_per_u½Å": 0.24, "coupling_taken_at": "Al_Ga–Ga_i(+1)", "Sommerfeld_factor_at_300_K": 15.0, "coefficient_at_300_K_cm³_per_s": 8.1e-05, "cross_section_cm²": {"150 K": 7.1e-12, "450 K": 2.4e-12}, "its_activation_energy_near_300_K_eV": -0.03}}, "hole_capture": {"reaction": "Al_Ga–Ga_i(+1) + h⁺ → Al_Ga–Ga_i(+2)", "centre": "repulsive", "energy_released_eV": {"HSE06": 3.51, "DD-r²SCAN": 4.34, "HISS": 4.24, "r²SCAN": 2.63}, "Marcus's_barrier_eV": {"HSE06": 1.25, "DD-r²SCAN": 1.86, "HISS": 1.45, "r²SCAN": 0.79}, "emitted_light_eV": {"HSE06": 2.21, "DD-r²SCAN": 2.92, "HISS": 2.73, "r²SCAN": 1.51}, "its_width_at_0_K_eV": {"HSE06": 0.57, "DD-r²SCAN": 0.59, "HISS": 0.59, "r²SCAN": 0.56}, "absorbed_light_that_frees_the_carrier_eV": {"DD-r²SCAN": 5.46}, "doubts_on_the_cross_section": "A point charge overstates the repulsion of so heavy or weakly screened a carrier.", "direct_multiphonon_cross_section_at_300_K_cm²": {"HSE06": "under 1e-24", "DD-r²SCAN": "under 1e-24", "HISS": "under 1e-24", "r²SCAN": "under 1e-24"}, "in_HSE06": {"coupling_eV_per_u½Å": 0.0058, "coupling_taken_at": "Al_Ga–Ga_i(+1)", "Sommerfeld_factor_at_300_K": 1.4e-05}}, "agreement_between_methods": {"the_level_lies": {"in the gap's upper half": "HSE06, DD-r²SCAN, HISS and r²SCAN"}, "the_lower_barrier_on_the_curves_is": {"the electron's": "HSE06, DD-r²SCAN, HISS and r²SCAN"}, "the_electron's_capture_is": {"not inverted": "HSE06, HISS and r²SCAN", "inverted": "DD-r²SCAN"}, "the_hole's_capture_is": {"inverted": "HSE06, DD-r²SCAN, HISS and r²SCAN"}, "range_of_λ_among_the_hybrids_as_percent_of_its_mean": 21}, "atoms_in_HSE06": {"orbital_that_takes_the_carrier": "By Löwdin's projections at x = 0.5 and one k-point, which can make like atoms differ, it has 24% on Ga2 (mostly s), 17% on Ga1 (mostly p), 8% on O6 (mostly p), 8% on O3 (mostly p) and 6% on O9 (mostly p), and 6% on the half of the atoms that is furthest from the defect.", "bonds_and_near_distances_that_change_most_Å_from_+2_to_+1": ["Ga2–O11 2.134 → 2.484", "Ga1–Ga2 2.489 → 2.255", "Ga3–O11 2.146 → 2.023", "O3–Ga1 1.859 → 1.959", "O9–Ga1 1.907 → 2.007", "O6–Ga1 1.857 → 1.953"], "columns": "atom | place at x = 0, in Å from the defect's middle | move to x = 1, in Å | moments at x = 0 and 1, in μB | Bader charges likewise", "nearest_atoms": ["Ga1 | 1.04 -0.38 -0.12 | -0.04 -0.01 0.01 | 0.18 0.00 | 1.69 1.44", "Al1 | -0.21 1.18 -2.26 | 0.02 0.02 0.01 | 0.01 0.00 | 2.56 2.56", "Ga2 | -0.81 -0.40 1.55 | 0.11 0.00 -0.17 | 0.27 0.00 | 1.59 1.31", "O1 | -1.13 2.63 -2.45 | -0.01 0.01 -0.02 | 0.00 0.00 | -1.48 -1.48", "O2 | -1.11 -0.34 -2.40 | 0.02 0.00 0.05 | 0.00 0.00 | -1.48 -1.48", "O3 | 0.38 1.29 -0.59 | 0.13 0.14 -0.07 | 0.08 0.00 | -1.46 -1.49", "O4 | 1.17 1.11 -3.38 | 0.01 0.00 -0.02 | 0.00 0.00 | -1.49 -1.49", "O5 | -2.18 -0.40 0.35 | -0.12 0.00 0.12 | 0.06 0.00 | -1.33 -1.35", "O6 | 0.40 -2.08 -0.53 | 0.15 -0.15 -0.08 | 0.08 0.00 | -1.32 -1.34", "O7 | -0.22 -2.02 2.33 | -0.01 0.00 0.01 | 0.06 0.00 | -1.33 -1.34", "O8 | -0.23 1.23 2.32 | -0.01 0.00 0.02 | 0.07 0.00 | -1.33 -1.34", "O9 | 2.11 -0.38 1.46 | 0.06 -0.01 0.05 | 0.07 0.00 | -1.35 -1.36", "O10 | 2.64 -0.39 -1.32 | 0.00 0.00 0.00 | 0.00 0.00 | -1.35 -1.35", "O11 | -2.29 -0.39 3.08 | -0.12 0.00 0.09 | 0.00 0.00 | -1.35 -1.35", "Ga3 | -4.43 -0.39 2.90 | 0.01 0.00 0.03 | 0.00 0.00 | 2.05 2.05"]}, "curves_in_HSE06": {"columns": "x | Q in u½Å | the cell's energy in eV above its own minimum, of Al_Ga–Ga_i(+2) | of Al_Ga–Ga_i(+1). Brackets mark a point that the curve leaves out, as one charge's electrons are changing their state there or before it, and a dash one that wasn't obtained.", "points": ["-1.60 | -4.32 | 2.666 | –", "-1.42 | -3.83 | 1.820 | (2.537)", "-0.84 | -2.27 | 0.541 | (1.222)", "-0.38 | -1.02 | 0.127 | (0.852)", "0.00 | 0.00 | 0.000 | (0.598)", "0.25 | 0.67 | 0.060 | 0.406", "0.50 | 1.35 | 0.243 | 0.212", "0.75 | 2.02 | 0.557 | 0.060", "1.00 | 2.69 | 1.005 | 0.000", "1.39 | 3.74 | 1.992 | 0.185", "1.69 | 4.55 | 3.003 | 0.623", "2.01 | 5.41 | 4.334 | 1.419", "2.33 | 6.29 | 5.966 | 2.620"]}, "host_crystal": {"primitive_cell_Å": ["0.0000 3.0398 0.0000", "-1.3888 0.0000 5.6410", "6.1283 -1.5199 0.0022"], "supercell_matrix": [[-2, -2, -1], [-4, 1, 0], [1, -1, -2]], "nearest_image_Å": 12.6, "means_over_directions_in_r²SCAN": {"optical_permittivity": 3.78, "static_permittivity": 11.0, "mean_longitudinal_optical_phonon_meV": 80}, "masses_of_one_band_and_valley_in_HSE06": {"electron": {"density_of_states": 0.27, "harmonic_mean": 0.27}, "hole": {"density_of_states": 3.7, "harmonic_mean": 3.6}}}, "notes_on_the_results": {"notes_with_values_in_HSE06_unless_they_name_another_method": ["Al_Ga–Ga_i(+2) is never the lowest charge (a negative U), by at least 0.14 eV: +3 and +1 are equal at 3.64 eV from the valence band's edge.", "In the search for starts this pair at +2 lay above its separated parts at every Fermi level, so there it isn't bound, and would last only while they can't move."]}, "run_times": ["HSE06 relaxation and search for lower electronic states in our DFT code, 3 runs (171 atoms): 23 to 41 s each on one H100.", "HSE06 in our DFT code: both charges' relaxations, the points of both curves, and the searches for lower electronic states (171 atoms): 219 s on one H100.", "HSE06 relaxation of the perfect supercell, and band edges in the primitive cell, in our DFT code (170 atoms): 19 s on one H200.", "HSE06 electron–phonon couplings with the band edges in our DFT code (171 atoms): 160 s on one H100.", "DD-r²SCAN in our DFT code: both charges' relaxations, the points of both curves, and the searches for lower electronic states (171 atoms): 260 s on one H100.", "DD-r²SCAN relaxation of the perfect supercell, and band edges in the primitive cell, in our DFT code (170 atoms): 17 s on one H200.", "HISS in our DFT code: both charges' relaxations, the points of both curves, and the searches for lower electronic states (171 atoms): 262 s on one H100.", "HISS relaxation of the perfect supercell, and band edges in the primitive cell, in our DFT code (170 atoms): 51 s on one H200.", "r²SCAN in our DFT code: both charges' relaxations, the points of both curves, and the searches for lower electronic states (171 atoms): 854 s on 32 vCPUs (Intel Xeon 6975P-C).", "r²SCAN relaxation of the perfect supercell, and band edges in the primitive cell, in our DFT code (170 atoms): 20 s on 32 vCPUs (AMD EPYC)."]}